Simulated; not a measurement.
{"formula": "K2Po", "space_group": "Fm-3m", "property": "orbital make-up of the electronic states", "method": {"name": "r²SCAN+rVV10, with Löwdin's projections of the states", "program": "our DFT code", "known_error": "In our tests on 61 crystals, our DFT code and VASP agreed within 0.05 eV on a centre and 1 point on a share nine times in ten, but another choice of orbitals often changes a share by 10 to 60% of itself, and typically moves a centre by 0.1 eV, or by 0.3 for an early metal's d and 0.7 for a metal's p."}, "notes": ["Our DFT code projects the states on free atoms' orbitals, made orthogonal by Löwdin's method, and our own script averages over energy, so counts and shares are approximate.", "A shell's centre is the mean energy of the middle 80% of its filled states, over all its element's atoms, and its marks are the means around their 10% and 90% points. Its count includes its share of the bonds, so a formally empty shell has one too.", "Energies are from the valence-band top, and states are counted down to −17 eV. A shell may have gaps between its marks, so its centre is a mean and needn't be a level. Weight in a distant band can pull a mark far out, and the centre too.", "The shares of the highest filled and the lowest empty state are means over any states that are degenerate with them. Those within 0.3 eV can differ, since a flatter band nearby can outweigh that state.", "These states are calculated without spin–orbit coupling, which would split Po 6p.", "The remaining notes are on the crystal's structure and ground state.", "Nearly all the compounds of Po from which the hull is built are copies of like elements' compounds, so a missing competing phase is likelier than usual.", "Without spin–orbit coupling, the gap in r²SCAN+rVV10 of a compound of Pb, Bi or Po can be far wider than the real one, as it is in PbTe and Bi₂Te₃.", "With spin–orbit coupling a gap in r²SCAN+rVV10 is usually too narrow, so it needn't be nearer the real one than the gap without."], "caution": "Some of these results are doubtful; see the notes after them.", "structure": {"cell": {"a": 8.295}, "sites": [["K", "8c", 0.25, 0.25, 0.25], ["Po", "4a", 0, 0, 0]], "relaxed_in": "r²SCAN+rVV10", "starting_structure": "a guess, made by putting other elements into another crystal's structure, with its cell estimated from like compounds, by learned potentials and a fit to DFT's volumes"}, "values": {"filled_shells": {"K 3p": {"electrons_per_atom": 6.0, "centre_eV": -13.6, "lower_mark_eV": -13.7, "upper_mark_eV": -13.5}, "Po 6p": {"electrons_per_atom": 5.3, "centre_eV": -0.23, "lower_mark_eV": -0.7, "upper_mark_eV": 0.0}}, "shares_within_0.3_eV_of_the_valence_band_top_percent": {"Po 6p": 95, "the rest": 5}, "shares_within_0.3_eV_of_the_conduction_band_bottom_percent": {"Po 6p": 5, "the rest": 95}, "shares_of_the_highest_filled_state_percent": {"Po 6p": 97, "the rest": 3}, "shares_of_the_lowest_empty_state_percent": {"the rest": 100}}, "ground_state": {"method": "r²SCAN+rVV10", "program": "our DFT code", "energy_above_hull_meV_per_atom": 5, "magnetic_order": "none"}, "notes_on_the_results": {"notes": ["The highest energy at which K 3p holds most of the states is −13.52 eV, and the next band begins 2.70 eV above that.", "The rest of the states lies in shells that aren't named, such as most elements' outer s, or in no orbital, as between the atoms. At the conduction-band bottom it is so large that the named shells are a poor description. Most metals' empty p shells aren't projected on, so their neighbours' counts and shares take in part of that weight.", "The remaining notes are on the crystal's structure and ground state.", "The crystal lies 5 meV per atom above another structure of this formula, one built by analogy with a form of Rb₂Te, in space group Pnma."]}, "run_times": {"this_property": ["Our DFT code, r²SCAN+rVV10 single point with density of states (3 atoms, 6×6×6 k-mesh, 12×12×12 k-mesh for the density of states): 11 s on 4 vCPUs (Intel Xeon)."]}}